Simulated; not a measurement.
{"formula": "NiZnGa", "space_group": "Pmmm", "property": "orbital make-up of the electronic states", "method": {"name": "r²SCAN, with Löwdin's projections of the states", "program": "our DFT code", "known_error": "In our tests on 61 crystals, our DFT code and VASP agreed within 0.05 eV on a centre and 1 point on a share nine times in ten, but another choice of orbitals often changes a share by 10 to 60% of itself, and typically moves a centre by 0.1 eV, or by 0.3 for an early metal's d and 0.7 for a metal's p."}, "notes": ["Our DFT code projects the states on free atoms' orbitals, made orthogonal by Löwdin's method, and our own script averages over energy, so counts and shares are approximate.", "A shell's centre is the mean energy of the middle 80% of its filled states, over all its element's atoms, and its marks are the means around their 10% and 90% points. Its count includes its share of the bonds, so a formally empty shell has one too.", "In our tests against measurement (in arXiv:1505.05245 and arXiv:2007.11150), r²SCAN put the d states of Zn and Cd 1.6 to 3.2 eV too high.", "Energies are from the Fermi level, and states are counted down to −12 eV, or −17 for Zn 3d, Ga 4s and Ga 4p. A shell may have gaps between its marks, so its centre is a mean and needn't be a level. Weight in a distant band can pull a mark far out, and the centre too.", "Densities of states are of both spins, and are converged to about 5%, except beside narrow peaks and in dips. Those at the Fermi level are averaged over about 0.1 eV, so beside a steep edge they take in its tail.", "The rest of the states lies in shells that aren't named, such as most elements' outer s, or in no orbital, as between the atoms. Most metals' empty p shells aren't projected on, so their neighbours' counts and shares take in part of that weight."], "values": {"filled_shells": {"Ni 3d": {"electrons_per_atom": 9.0, "centre_eV": -2.4, "lower_mark_eV": -3.9, "upper_mark_eV": -1.2}, "Zn 3d": {"electrons_per_atom": 10.0, "centre_eV": -7.53, "lower_mark_eV": -8.0, "upper_mark_eV": -7.0}, "Ga 4s": {"electrons_per_atom": 1.2, "centre_eV": -7.22, "lower_mark_eV": -10.1, "upper_mark_eV": -3.4}, "Ga 4p": {"electrons_per_atom": 2.6, "centre_eV": -4.05, "lower_mark_eV": -8.2, "upper_mark_eV": -0.9}}, "states_at_the_fermi_level_per_eV_per_atom": 0.36, "mean_states_per_eV_per_atom_in_ranges_from_the_fermi_level": {"−1.5 to 0 eV": 0.46, "−0.3 to 0 eV": 0.4, "0 to 0.3 eV": 0.32, "0 to 1.5 eV": 0.33}, "shares_at_the_fermi_level_percent": {"Ni 3d": 45, "Ga 4p": 32, "Ga 4s": 3, "Zn 3d": 1, "the rest": 20}, "states_at_the_fermi_level_per_eV_per_atom_of_its_element": {"Ni 3d": 0.48, "Zn 3d": 0.007, "Ga 4s": 0.029, "Ga 4p": 0.34}}, "structure": {"cell": {"a": 2.594, "b": 4.057, "c": 4.208}, "sites": [["Ni", "1a", 0, 0, 0], ["Zn", "1d", 0.5, 0, 0.5], ["Ga", "1f", 0.5, 0.5, 0]], "relaxed_in": "r²SCAN", "starting_structure": "a calculated one from the Alexandria database"}, "ground_state": {"method": "r²SCAN", "program": "our DFT code", "energy_above_hull_meV_per_atom": 50, "magnetic_order": "none"}, "notes_on_the_results": {"notes": ["Within 1.5 eV of the Fermi level the density of states, per eV and atom and averaged over about 0.1 eV, is highest (1.06) at the lower end of that range. Within 1.5 eV of the Fermi level it is lowest (0.30) at +0.30 eV.", "The remaining notes are on the crystal's structure and ground state.", "Another structure of this formula, one from Alexandria in space group P4_2/mmc, lies 8 meV per atom below the crystal."]}, "run_times": {"this_property": ["Our DFT code, r²SCAN single point with density of states (3 atoms, 1,134 k-points, 6,400-point k-mesh for the density of states): 30 s on 4 vCPUs (Intel Xeon)."]}}